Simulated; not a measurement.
{"material": "amorphous MgSiO₃ on monolayer WSe₂", "family": "amorphous insulators on monolayer channels", "design": {"channel": "WSe2", "host": "Mg", "guest": "Si", "share": 0.5, "nitrogen": 0}, "what": "one periodic stack of amorphous MgSiO₃ and monolayer WSe₂, with two interfaces", "formula": "Mg29W12H8O91Se24Si29", "method": "A stack is periodic, with one perfect trigonal prismatic sheet of 12 formula units between the two faces of a film of the insulator. The film was melted and quenched alone by the learned potential PET-MAD, with every mass set to 25 u, and four hydrogens on each face, which extra anions balance (two H₂O in an oxide). Restraints kept it within 21 Å, the anions apart, and each hydrogen on an anion near its face. That potential, with D3's dispersion, laid the sheet on the film and set the stack's height. Then r²SCAN+rVV10 relaxed its atoms for up to about eight steps at Γ, and r²SCAN at one other k-point lined up the sheet and the film's middle by the potentials at their atoms. The insulator's edges are medians over 6 cells of the glass alone, which PET-MAD quenched and r²SCAN relaxed. They are from PBE0 with 1/ε∞ of exact exchange, in one snapshot of PET-MAD's zero-point and 300 K vibrations. The sheet is cut from the 2H crystal, as r²SCAN+rVV10 relaxes that. Its edges are the free sheet's in HSE06, each moved as spin–orbit coupling moves r²SCAN's. The code is our DFT code, but for the crystal, the spin–orbit shifts and the glass's ε∞, which are VASP's.", "check_against_measurements": {"summary": "This method failed its check, against 20 barriers for holes by photoemission on MoS₂ and WS₂ of one or more layers. A change of insulator was 1.31 eV off (root mean square), where 0.5 was allowed and predicting no change gives 1.28. The values were 1.0 eV off, and the worst, one each of TiO₂ and ZnO, 2.5 eV. Three changes of channel on silica were 0.95 eV off, against 0.57. Six conduction edges by internal photoemission were from 0.4 eV too low to 1.4 eV too high. These figures are from before hydrogen was tethered to the anions in the melt. The channel's gap, which the barrier for electrons subtracts, is unchecked, as are the density, the permittivity and the bonds.", "properties": {}}, "caveats": ["The barriers rest on the dipoles of the film's faces, which the potential and the assumed amount of hydrogen set, and the standard errors leave that out. The potential feels no long-range field, and nothing keeps a film unpolarised. So a stack's barriers are for the film's middle, between faces whose own can differ by 2 eV. An insulator that is grown on a sheet may meet it quite differently, and its screening of the sheet's gap isn't included.", "A stack has a gap if r²SCAN gives it over 0.3 eV at its one k-point. The others are averaged in, and the mean is unsound if they are the majority.", "By our own rule, a cell is partly crystallised if its cations' strongest Bragg peak is over half a perfect crystal's. Glassy ones have 0.15 to 0.4 of it, and some lie between.", "The hybrid's gaps of these glasses can miss those of real films by about 2 eV either way. Silica's is 9.9 eV against a measured 8.9 (Afanas'ev and Stesmans, 2000).", "The quick quench leaves defects in some films, such as molecules of water, or silicon with under four anions."], "against_photoemission": "This very pair wasn't compared. In the check's SiO₂ on multilayer WSe₂, the insulator's conduction edge over the channel's valence edge is 0.41 eV below one group's measured value. This design may miss by another amount.", "this_stack": {"electron_barrier_ev": 1.666, "hole_barrier_ev": 4.432, "r2scan_gap_at_one_k_point_ev": 2.274}, "mean_of_all_stacks": {"electron_barrier_ev": 2.316, "hole_barrier_ev": 3.781, "percent_with_a_gap": 100.0}, "partly_crystallised": false, "strongest_bragg_peak_of_the_cations": 0.18, "closest_pair_across_without_hydrogen": {"atoms": "Se–O", "angstrom": 3.01}, "hydrogens_on_no_anion": 0, "oxygens_with_two_or_more_hydrogens": 0, "silicons_with_under_four_anions": 0, "quench_ps": 14.4, "structure_from_learned_potential": {"lattice_angstrom": [[11.424, 0.0, 0.0], [-5.712, 9.894, 0.0], [0.0, 0.0, 26.503]], "sites_fractional": [["W", 0.1577, 0.6671, 0.0636], ["Se", 0.8239, 0.3335, 0.0001], ["Se", 0.8228, 0.3356, 0.1237], ["W", 0.324, 0.9998, 0.0636], ["Se", 0.9921, 0.6683, 0.0007], ["Se", 0.9897, 0.6656, 0.1265], ["W", 0.1583, 0.1665, 0.0632], ["Se", 0.8219, 0.8321, 0.0026], ["Se", 0.8232, 0.8323, 0.1268], ["W", 0.324, 0.5, 0.0638], ["Se", 0.9901, 0.1649, 0.0006], ["Se", 0.9916, 0.1668, 0.1256], ["W", 0.4903, 0.8328, 0.064], ["Se", 0.1584, 0.5007, 0.0006], ["Se", 0.1556, 0.4993, 0.1262], ["W", 0.4901, 0.3335, 0.0634], ["Se", 0.1569, 0.9993, 0.0007], ["Se", 0.1576, 0.0002, 0.1265], ["W", 0.6553, 0.665, 0.0644], ["Se", 0.324, 0.3338, 0.0006], ["Se", 0.3238, 0.3329, 0.1265], ["W", 0.8231, 0.9996, 0.0642], ["Se", 0.4906, 0.6665, 0.0011], ["Se", 0.4899, 0.6663, 0.1271], ["W", 0.6562, 0.1658, 0.0629], ["Se", 0.3248, 0.8334, 0.0009], ["Se", 0.3237, 0.8336, 0.1267], ["W", 0.8238, 0.502, 0.0627], ["Se", 0.49, 0.1665, 0.0005], ["Se", 0.4914, 0.1671, 0.1261], ["W", 0.9908, 0.8332, 0.0641], ["Se", 0.6562, 0.5003, 0.0007], ["Se", 0.6579, 0.4992, 0.1266], ["W", 0.9912, 0.3335, 0.0627], ["Se", 0.6572, 0.9987, 0.0009], ["Se", 0.6571, 0.0011, 0.1265], ["Mg", 0.0071, 0.3278, 0.7867], ["O", 0.154, 0.2557, 0.2665], ["Si", 0.2402, 0.0278, 0.3625], ["O", 0.9295, 0.956, 0.2492], ["O", 0.794, 0.3445, 0.4815], ["Mg", 0.7992, 0.4335, 0.8228], ["O", 0.5102, 0.9741, 0.7367], ["O", 0.3648, 0.9037, 0.4893], ["O", 0.8519, 0.2128, 0.2169], ["Si", 0.3307, 0.4623, 0.7598], ["O", 0.3253, 0.5456, 0.7127], ["Si", 0.3266, 0.3842, 0.5145], ["O", 0.382, 0.0549, 0.339], ["Mg", 0.4433, 0.0324, 0.6787], ["O", 0.2875, 0.799, 0.4025], ["O", 0.9133, 0.862, 0.8896], ["O", 0.1223, 0.6206, 0.3355], ["Si", 0.6564, 0.768, 0.6706], ["Si", 0.0803, 0.754, 0.5511], ["Si", 0.7793, 0.8675, 0.2736], ["Mg", 0.7676, 0.0202, 0.5753], ["O", 0.9404, 0.7502, 0.511], ["Si", 0.0249, 0.6265, 0.7553], ["O", 0.4755, 0.5483, 0.7928], ["Si", 0.8158, 0.5349, 0.2787], ["Mg", 0.5923, 0.2871, 0.4645], ["O", 0.4565, 0.394, 0.6532], ["Si", 0.8359, 0.2643, 0.519], ["O", 0.3895, 0.9881, 0.8149], ["O", 0.1884, 0.9291, 0.5388], ["Si", 0.5755, 0.5345, 0.4524], ["O", 0.011, 0.0645, 0.4636], ["Mg", 0.8286, 0.5933, 0.6504], ["O", 0.1626, 0.0744, 0.321], ["O", 0.8473, 0.4484, 0.3305], ["O", 0.6347, 0.8659, 0.5369], ["O", 0.4568, 0.16, 0.516], ["O", 0.2303, 0.2218, 0.5173], ["O", 0.6423, 0.1416, 0.657], ["Mg", 0.9161, 0.0064, 0.8473], ["O", 0.4289, 0.3978, 0.4649], ["O", 0.1657, 0.4309, 0.6125], ["Mg", 0.9411, 0.1348, 0.2519], ["O", 0.5302, 0.6682, 0.6364], ["Si", 0.1662, 0.0272, 0.7081], ["O", 0.1276, 0.8622, 0.3568], ["O", 0.002, 0.623, 0.4078], ["O", 0.9965, 0.7384, 0.7858], ["O", 0.412, 0.9622, 0.5829], ["O", 0.8722, 0.1311, 0.4015], ["O", 0.4947, 0.803, 0.4464], ["O", 0.8908, 0.1796, 0.8386], ["Mg", 0.9407, 0.0003, 0.6392], ["Si", 0.6155, 0.8144, 0.4804], ["O", 0.6368, 0.9891, 0.8209], ["O", 0.4496, 0.3105, 0.8259], ["O", 0.7496, 0.8961, 0.4446], ["O", 0.8019, 0.8339, 0.8017], ["Si", 0.9804, 0.2533, 0.3668], ["O", 0.8263, 0.1213, 0.499], ["O", 0.6867, 0.4951, 0.4694], ["O", 0.3436, 0.3322, 0.7415], ["Si", 0.3456, 0.8005, 0.5987], ["O", 0.7279, 0.9805, 0.272], ["Mg", 0.8907, 0.5623, 0.4759], ["O", 0.6731, 0.5222, 0.2934], ["O", 0.9637, 0.7284, 0.5985], ["Mg", 0.1594, 0.7501, 0.6724], ["Si", 0.1438, 0.7361, 0.3764], ["O", 0.5843, 0.6593, 0.4873], ["O", 0.6957, 0.5198, 0.8], ["O", 0.7118, 0.3997, 0.6203], ["Si", 0.862, 0.7591, 0.5617], ["O", 0.9128, 0.92, 0.5692], ["Si", 0.591, 0.9577, 0.3015], ["O", 0.7417, 0.9266, 0.6459], ["Mg", 0.6565, 0.7714, 0.3724], ["Si", 0.2143, 0.2384, 0.3216], ["Si", 0.9814, 0.5063, 0.3632], ["Si", 0.4204, 0.8889, 0.4359], ["Si", 0.7572, 0.1432, 0.8056], ["O", 0.9022, 0.341, 0.6394], ["O", 0.1806, 0.7451, 0.5976], ["O", 0.1895, 0.7127, 0.7469], ["O", 0.8049, 0.4283, 0.2373], ["Mg", 0.0872, 0.0336, 0.5254], ["Mg", 0.5321, 0.6697, 0.5637], ["O", 0.1965, 0.3795, 0.794], ["Si", 0.5318, 0.1302, 0.3646], ["Si", 0.7405, 0.2731, 0.6244], ["O", 0.2528, 0.0886, 0.4163], ["Mg", 0.7981, 0.2817, 0.2764], ["O", 0.76, 0.7108, 0.6825], ["O", 0.9382, 0.6863, 0.2783], ["O", 0.426, 0.4624, 0.5621], ["Mg", 0.3517, 0.4957, 0.6403], ["O", 0.6292, 0.1163, 0.3206], ["O", 0.9841, 0.3561, 0.5454], ["O", 0.734, 0.1982, 0.5681], ["O", 0.9308, 0.2393, 0.3107], ["O", 0.5756, 0.5551, 0.8781], ["Mg", 0.5733, 0.4444, 0.5944], ["O", 0.111, 0.1273, 0.8604], ["Mg", 0.2088, 0.8879, 0.7812], ["Mg", 0.4997, 0.1872, 0.7892], ["O", 0.5779, 0.2784, 0.3859], ["O", 0.3675, 0.8091, 0.6589], ["Mg", 0.2448, 0.2218, 0.8093], ["Mg", 0.8812, 0.7984, 0.7419], ["Si", 0.3632, 0.0066, 0.5306], ["Mg", 0.1962, 0.2089, 0.4406], ["O", 0.8149, 0.841, 0.3305], ["Si", 0.3883, 0.2755, 0.6932], ["O", 0.0691, 0.6302, 0.5173], ["Si", 0.8711, 0.055, 0.4523], ["O", 0.3642, 0.6944, 0.5657], ["O", 0.244, 0.4531, 0.495], ["O", 0.7117, 0.6445, 0.5755], ["O", 0.0009, 0.3926, 0.3916], ["O", 0.4702, 0.9176, 0.2606], ["Mg", 0.6881, 0.0253, 0.7014], ["O", 0.9655, 0.4804, 0.7826], ["Mg", 0.9911, 0.862, 0.3017], ["O", 0.5234, 0.0384, 0.4138], ["O", 0.5882, 0.5816, 0.3946], ["Mg", 0.6065, 0.766, 0.7944], ["O", 0.4306, 0.7687, 0.7987], ["O", 0.9694, 0.6236, 0.6979], ["O", 0.4656, 0.2011, 0.7148], ["Si", 0.0107, 0.3196, 0.605], ["Mg", 0.1787, 0.5414, 0.5385], ["Mg", 0.5555, 0.4272, 0.3471], ["O", 0.6653, 0.7286, 0.2478], ["O", 0.8191, 0.1586, 0.7489], ["Mg", 0.8441, 0.707, 0.8439], ["O", 0.6034, 0.8044, 0.7219], ["Si", 0.4836, 0.9274, 0.7961], ["O", 0.3674, 0.3331, 0.3302], ["O", 0.2346, 0.936, 0.6948], ["O", 0.1927, 0.0544, 0.7683], ["O", 0.5586, 0.8541, 0.3458], ["O", 0.1268, 0.2538, 0.3701], ["Si", 0.5492, 0.4731, 0.8239], ["O", 0.2383, 0.1595, 0.6712], ["O", 0.6885, 0.2387, 0.8123], ["O", 0.9595, 0.1598, 0.6061], ["Mg", 0.3913, 0.7395, 0.7237], ["O", 0.849, 0.5554, 0.8797], ["O", 0.006, 0.9507, 0.6969], ["H", 0.8915, 0.2944, 0.1974], ["H", 0.2055, 0.345, 0.2523], ["H", 0.4054, 0.8218, 0.2591], ["H", 0.6626, 0.6462, 0.2624], ["H", 0.9438, 0.8676, 0.9236], ["H", 0.9074, 0.5698, 0.9078], ["H", 0.1317, 0.0759, 0.8837], ["H", 0.6164, 0.5308, 0.9051]]}, "structure_after_r2scan": {"lattice_angstrom": [[11.424, 0.0, 0.0], [-5.712, 9.894, 0.0], [0.0, 0.0, 26.503]], "sites_fractional": [["W", 0.1322, 0.6662, 0.0608], ["Se", 0.7988, 0.333, 0.9968], ["Se", 0.7978, 0.3347, 0.1216], ["W", 0.2994, 0.9995, 0.0606], ["Se", 0.9671, 0.6681, 0.9977], ["Se", 0.9648, 0.6661, 0.1239], ["W", 0.1331, 0.1662, 0.06], ["Se", 0.7967, 0.8321, 0.9982], ["Se", 0.7983, 0.8325, 0.1242], ["W", 0.2987, 0.4999, 0.0606], ["Se", 0.965, 0.1648, 0.9971], ["Se", 0.9676, 0.1659, 0.1227], ["W", 0.466, 0.8332, 0.0608], ["Se", 0.1324, 0.5, 0.9974], ["Se", 0.1311, 0.4986, 0.1236], ["W", 0.4659, 0.3327, 0.0605], ["Se", 0.1329, 0.9992, 0.9977], ["Se", 0.1324, 0.9998, 0.1236], ["W", 0.6313, 0.666, 0.0611], ["Se", 0.2998, 0.3339, 0.9973], ["Se", 0.299, 0.3328, 0.1234], ["W", 0.7983, 0.999, 0.0608], ["Se", 0.4654, 0.6665, 0.9977], ["Se", 0.465, 0.6662, 0.1241], ["W", 0.6318, 0.1656, 0.06], ["Se", 0.2993, 0.8326, 0.9978], ["Se", 0.299, 0.8329, 0.1239], ["W", 0.7993, 0.501, 0.0599], ["Se", 0.4652, 0.1659, 0.9972], ["Se", 0.4662, 0.1661, 0.1236], ["W", 0.9648, 0.833, 0.0608], ["Se", 0.6317, 0.5002, 0.9976], ["Se", 0.6329, 0.4994, 0.1238], ["W", 0.9655, 0.3325, 0.0599], ["Se", 0.6322, 0.9988, 0.9974], ["Se", 0.6326, 0.0006, 0.124], ["Mg", 0.0398, 0.3476, 0.8026], ["O", 0.1504, 0.2572, 0.2661], ["Si", 0.2386, 0.029, 0.3633], ["O", 0.9281, 0.96, 0.2485], ["O", 0.798, 0.346, 0.4834], ["Mg", 0.8129, 0.4312, 0.8213], ["O", 0.5136, 0.9669, 0.7385], ["O", 0.365, 0.8989, 0.4881], ["O", 0.846, 0.2166, 0.2154], ["Si", 0.3475, 0.4676, 0.7625], ["O", 0.3331, 0.5447, 0.7151], ["Si", 0.334, 0.3791, 0.5157], ["O", 0.3808, 0.0564, 0.3402], ["Mg", 0.4487, 0.0313, 0.6821], ["O", 0.291, 0.7972, 0.4008], ["O", 0.9283, 0.8617, 0.8914], ["O", 0.1217, 0.6222, 0.334], ["Si", 0.6624, 0.761, 0.6716], ["Si", 0.0861, 0.7516, 0.5523], ["Si", 0.778, 0.8711, 0.2727], ["Mg", 0.7751, 0.0156, 0.5756], ["O", 0.9475, 0.7495, 0.5121], ["Si", 0.0411, 0.6289, 0.758], ["O", 0.4983, 0.5543, 0.7908], ["Si", 0.8148, 0.539, 0.2795], ["Mg", 0.5952, 0.2903, 0.4653], ["O", 0.4588, 0.3902, 0.6556], ["Si", 0.8378, 0.2635, 0.5207], ["O", 0.4032, 0.9922, 0.8172], ["O", 0.1935, 0.9262, 0.5397], ["Si", 0.5819, 0.5364, 0.4527], ["O", 0.0128, 0.0686, 0.4649], ["Mg", 0.8398, 0.5885, 0.6535], ["O", 0.1605, 0.0737, 0.3211], ["O", 0.8467, 0.4512, 0.3309], ["O", 0.6363, 0.8646, 0.5375], ["O", 0.4621, 0.1562, 0.5158], ["O", 0.2376, 0.2169, 0.5182], ["O", 0.6446, 0.1371, 0.6585], ["Mg", 0.935, 0.0037, 0.8472], ["O", 0.4407, 0.3958, 0.4674], ["O", 0.1691, 0.4267, 0.614], ["Mg", 0.9384, 0.1391, 0.2491], ["O", 0.536, 0.6616, 0.6373], ["Si", 0.1697, 0.025, 0.7117], ["O", 0.1285, 0.8636, 0.3576], ["O", 0.0063, 0.6251, 0.4078], ["O", 0.0106, 0.7393, 0.7879], ["O", 0.4181, 0.9568, 0.5816], ["O", 0.8724, 0.1335, 0.4022], ["O", 0.4986, 0.8018, 0.4456], ["O", 0.9048, 0.1799, 0.8374], ["Mg", 0.9468, 0.998, 0.6412], ["Si", 0.6185, 0.814, 0.4808], ["O", 0.6485, 0.9885, 0.8222], ["O", 0.4711, 0.3187, 0.8281], ["O", 0.7531, 0.8971, 0.4455], ["O", 0.8126, 0.8313, 0.8039], ["Si", 0.9772, 0.2529, 0.3657], ["O", 0.8258, 0.1202, 0.4999], ["O", 0.6973, 0.5014, 0.4676], ["O", 0.3504, 0.3315, 0.7448], ["Si", 0.3501, 0.7971, 0.5994], ["O", 0.7242, 0.9819, 0.2702], ["Mg", 0.8973, 0.5627, 0.4764], ["O", 0.6726, 0.5265, 0.2948], ["O", 0.9672, 0.7239, 0.5995], ["Mg", 0.17, 0.7517, 0.6746], ["Si", 0.1467, 0.7377, 0.3754], ["O", 0.5869, 0.6589, 0.4878], ["O", 0.7137, 0.5174, 0.7943], ["O", 0.716, 0.3978, 0.623], ["Si", 0.8674, 0.7571, 0.5626], ["O", 0.9188, 0.9183, 0.5701], ["Si", 0.5888, 0.96, 0.3004], ["O", 0.7462, 0.9177, 0.6457], ["Mg", 0.6508, 0.7675, 0.3702], ["Si", 0.2113, 0.2379, 0.3206], ["Si", 0.9823, 0.5088, 0.3626], ["Si", 0.4231, 0.8869, 0.4347], ["Si", 0.7719, 0.1388, 0.8028], ["O", 0.9056, 0.3385, 0.6409], ["O", 0.1856, 0.7448, 0.5995], ["O", 0.2049, 0.7162, 0.7488], ["O", 0.8025, 0.4328, 0.2378], ["Mg", 0.0915, 0.0299, 0.5244], ["Mg", 0.5366, 0.6679, 0.5644], ["O", 0.2252, 0.3945, 0.8023], ["Si", 0.5313, 0.1306, 0.3652], ["Si", 0.7436, 0.2698, 0.6264], ["O", 0.2486, 0.0903, 0.4169], ["Mg", 0.7948, 0.2842, 0.2755], ["O", 0.7661, 0.7039, 0.6837], ["O", 0.9378, 0.6902, 0.2801], ["O", 0.4303, 0.4598, 0.5636], ["Mg", 0.3547, 0.493, 0.642], ["O", 0.627, 0.1176, 0.3205], ["O", 0.9874, 0.3527, 0.5468], ["O", 0.7368, 0.1982, 0.5698], ["O", 0.9249, 0.2365, 0.31], ["O", 0.6202, 0.5774, 0.8723], ["Mg", 0.5801, 0.4494, 0.5983], ["O", 0.1262, 0.1385, 0.8632], ["Mg", 0.22, 0.8911, 0.7847], ["Mg", 0.5166, 0.1899, 0.7912], ["O", 0.578, 0.2788, 0.3866], ["O", 0.3754, 0.8084, 0.6596], ["Mg", 0.2638, 0.2268, 0.8134], ["Mg", 0.8872, 0.7899, 0.7444], ["Si", 0.3678, 0.0026, 0.5302], ["Mg", 0.1951, 0.2136, 0.4415], ["O", 0.813, 0.8449, 0.3298], ["Si", 0.3928, 0.2733, 0.6961], ["O", 0.0745, 0.627, 0.5189], ["Si", 0.8719, 0.0565, 0.4527], ["O", 0.366, 0.6877, 0.567], ["O", 0.248, 0.4437, 0.4946], ["O", 0.7156, 0.6439, 0.5748], ["O", 0.0014, 0.3939, 0.3902], ["O", 0.4675, 0.9251, 0.2604], ["Mg", 0.6869, 0.0122, 0.7005], ["O", 0.9867, 0.485, 0.7865], ["Mg", 0.9915, 0.8682, 0.301], ["O", 0.525, 0.0374, 0.4135], ["O", 0.5856, 0.5804, 0.395], ["Mg", 0.6205, 0.7729, 0.7963], ["O", 0.4409, 0.7682, 0.8019], ["O", 0.982, 0.6215, 0.7007], ["O", 0.4707, 0.1994, 0.7177], ["Si", 0.0136, 0.3162, 0.6066], ["Mg", 0.1825, 0.5341, 0.5383], ["Mg", 0.5526, 0.4257, 0.3473], ["O", 0.6637, 0.7315, 0.2472], ["O", 0.8209, 0.1349, 0.7465], ["Mg", 0.8487, 0.7022, 0.8485], ["O", 0.6101, 0.7995, 0.7227], ["Si", 0.4939, 0.927, 0.7988], ["O", 0.3651, 0.3295, 0.3294], ["O", 0.2415, 0.9364, 0.6986], ["O", 0.1953, 0.0544, 0.772], ["O", 0.5569, 0.8559, 0.3447], ["O", 0.1234, 0.2532, 0.3685], ["Si", 0.5729, 0.4797, 0.8209], ["O", 0.2418, 0.1578, 0.675], ["O", 0.7059, 0.2378, 0.8088], ["O", 0.9618, 0.1559, 0.6074], ["Mg", 0.3977, 0.7394, 0.7263], ["O", 0.8606, 0.5487, 0.8786], ["O", 0.0104, 0.9449, 0.699], ["H", 0.8809, 0.2977, 0.1957], ["H", 0.2191, 0.3085, 0.2414], ["H", 0.4179, 0.834, 0.2482], ["H", 0.6615, 0.6495, 0.2616], ["H", 0.9894, 0.8802, 0.919], ["H", 0.9111, 0.5561, 0.9084], ["H", 0.145, 0.1405, 0.8987], ["H", 0.6195, 0.5397, 0.9051]]}, "definitions": "The barrier for holes is the channel's valence edge less the insulator's, and that for electrons is the insulator's conduction edge less the channel's. By our own rule, the glass's valence edge passes over one filled level for every 20 anions, which in oxides usually puts it 0.2 to 0.7 eV under the highest, and with nitrogen can put it further. Its conduction edge passes over up to as many empty levels that are spread over fewer than ten atoms.", "run_times": ["r²SCAN and HSE06 on the channel in our DFT code, 2 runs (3 to 12 atoms): 24 to 45 s each on 16 vCPUs (AMD EPYC, Intel Xeon).", "melt, quench and vibrations of the glass with PET-MAD, 6 runs (120 atoms): 3,242 to 4,259 s each on 4 vCPUs (AMD EPYC).", "r²SCAN relaxation of the glass in our DFT code, 6 runs (120 atoms): 161 to 710 s each on 16 vCPUs (Intel Xeon).", "levels of the glass in our DFT code, once with HSE06 and twice with dielectric-dependent PBE0, 6 runs (120 atoms): 285 to 844 s each on 16 vCPUs (AMD EPYC, Intel Xeon).", "melt and quench of the film with PET-MAD, 16 runs (157 atoms): 1,236 to 3,500 s each on 4 vCPUs (AMD EPYC, Intel Xeon).", "relaxation of the sheet on the film with PET-MAD and D3, 16 runs (193 atoms): 312 to 792 s each on 4 vCPUs (AMD EPYC, Intel Xeon).", "r²SCAN+rVV10 relaxation of the stack in our DFT code, 16 runs (193 atoms): 72 to 167 s each on 16 vCPUs (AMD EPYC, Intel Xeon)."]}